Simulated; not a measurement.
{"formula": "CePdTl", "space_group": "P-62m", "property": "Raman spectrum", "method": {"name": "harmonic modes at Γ, from force constants by displacements in r²SCAN", "program": "The DFT code, with our own scripts for the modes and their symmetries", "known_error": "In our tests on 8 metals, half of 23 measured Raman lines were met within 2.1%, but three were 13 to 15% off."}, "notes": ["The lines' areas aren't calculated.", "Scattering by magnons is left out.", "The k-points can move a metal's low modes far: in our tests a denser mesh raised one by half in one metal, and made a large imaginary one real in another.", "The vibrations are calculated without spin–orbit coupling, which can shift them with such heavy atoms.", "The remaining notes are on the crystal's structure and ground state.", "r²SCAN leaves the 4f electron of trivalent Ce at the Fermi level, which can make an insulator a metal. A partly filled 4f shell has several states in r²SCAN, and a calculation can end in one that is up to 0.1 eV per atom above the lowest.", "r²SCAN can give a metal moments that are too large, or that the real one lacks, and can choose the wrong order."], "caution": "Some of these results are doubtful; see the notes after them.", "structure": {"cell": {"a": 7.914, "c": 3.966}, "sites": [["Ce", "3f", 0.4079, 0, 0], ["Pd", "1a", 0, 0, 0], ["Pd", "2d", "1/3", "2/3", 0.5], ["Tl", "3g", 0.7401, 0, 0.5]], "relaxed_in": "r²SCAN", "starting_structure": "a measured one from the Crystallography Open Database"}, "values": {"lines_allowed_by_symmetry": 10, "strongest_line_cm-1": null, "strongest_line_percent_of_area": null, "strongest_line_efficiency_1e-9_per_cm_per_sr": null, "total_efficiency_1e-9_per_cm_per_sr": null, "lines": [{"frequency_cm-1": 59, "symmetry": "E′", "kinetic_energy_and_motion": "Tl 56%, Pd 40%"}, {"frequency_cm-1": 69, "symmetry": "A1′", "kinetic_energy_and_motion": "Tl 54%, Ce 46%"}, {"frequency_cm-1": 69, "symmetry": "E″", "kinetic_energy_and_motion": "Tl 85%"}, {"frequency_cm-1": 80, "symmetry": "E′", "kinetic_energy_and_motion": "Ce 76%, Tl 19%"}, {"frequency_cm-1": 87, "symmetry": "E″", "kinetic_energy_and_motion": "Ce 85%"}, {"frequency_cm-1": 97, "symmetry": "E′", "kinetic_energy_and_motion": "Pd 92%"}, {"frequency_cm-1": 102, "symmetry": "E′", "kinetic_energy_and_motion": "Pd 77%, Ce 17%"}, {"frequency_cm-1": 114, "symmetry": "E′", "kinetic_energy_and_motion": "Pd 49%, Tl 33%, Ce 18%"}, {"frequency_cm-1": 120, "symmetry": "E′", "kinetic_energy_and_motion": "Ce 46%, Tl 40%"}, {"frequency_cm-1": 126, "symmetry": "A1′", "kinetic_energy_and_motion": "Ce 54%, Tl 46%"}], "optical_modes_by_where_symmetry_allows_them": {"Raman": "2A1′ + 2E″", "infrared": "3A2″", "Raman and infrared": "6E′", "neither Raman nor infrared": "A1″ + 2A2′"}}, "ground_state": {"method": "r²SCAN", "program": "dft", "energy_above_hull_meV_per_atom": 0, "magnetic_order": "antiferromagnetic", "kind_of_order_is_decided_in_this_method": false}, "notes_on_the_results": {"notes": ["In r²SCAN the crystal has no gap, so any laser would be in resonance.", "Its stability wasn't tested further by a spectrum from frozen waves.", "The remaining notes are on the crystal's structure and ground state.", "Learned potentials relaxed some other structures of this formula and put them higher, and DFT didn't calculate them, so one may still be lower.", "The magnetic order is undecided, since the lowest states are too close to rank with confidence.", "Spin–orbit coupling takes the ground state's density of states at the Fermi level from 0.86 to 1.25 per eV per atom. So large a change may come from a sharp peak, and is then unreliable."]}, "run_times": {"this_property": ["r²SCAN finite-difference Γ-point phonons with their ground state (18 atoms, 7×7×7 k-mesh, spin-polarised): 3.7 h on 16 vCPUs (Intel Xeon)."]}}